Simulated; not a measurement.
{"formula": "Mn2AuI8", "space_group": "C2/m", "property": "Bader charges", "method": {"name": "r²SCAN+U+rVV10 (U = 1.7 eV on Mn), with Bader's analysis of the density", "program": "our DFT code", "known_error": "In our tests on over 100 crystals, our DFT code's and VASP's mean charges of an element differed by 0.01 e in the median, and by about 0.3 e at most, in perchlorates, where our DFT code's match a calculation with all the electrons."}, "notes": ["Sites are numbered by element in the order of the structure's list, and are given only where an element's atoms differ by 0.05 e or more.", "A Bader charge is not an oxidation state: in a salt it's usually smaller, and in an alloy it also counts how the atoms share the space.", "Our own script averages the atoms' charges, and gives any maximum of the density on a bond between two like atoms of a non-metal or metalloid to those atoms.", "Electrons between the atoms, as in an electride, count as an atom's unless the density has a maximum there.", "The values leave out spin–orbit coupling.", "The remaining notes are on the crystal's structure and ground state.", "r²SCAN+U+rVV10 can choose the wrong magnetic order, or give one to a crystal that really has none."], "caution": "The crystal's structure or ground state is in some doubt; see the notes after the results.", "structure": {"cell": {"a": 12.58, "b": 7.878, "c": 11.341, "beta": 130.8}, "sites": [["Mn", "4i", 0.0837, 0, 0.3938], ["Au", "2a", 0, 0, 0], ["I", "4i", 0.1819, 0, 0.6923], ["I", "4i", 0.3482, 0, 0.4884], ["I", "8j", -0.021, 0.239, 0.1489]], "relaxed_in": "r²SCAN+U+rVV10 (U = 1.7 eV on Mn)", "starting_structure": "a calculated one from the Alexandria database"}, "values": {"mean_charges_e": {"Mn": 1.2, "Au": 0.15, "I": -0.32}, "charges_of_unlike_sites_e": {"I1": -0.47, "I2": -0.45, "I3": -0.18}, "mean_basin_volumes_Å3": {"Mn": 14.5, "Au": 26.8, "I": 44.9}}, "ground_state": {"method": "r²SCAN+U+rVV10", "program": "our DFT code", "energy_above_hull_meV_per_atom": 115, "magnetic_order": "ferromagnetic", "kind_of_order_is_decided_in_this_method": false}, "notes_on_the_results": {"notes": ["The basins leave out 2% of the cell, where the density is under 0.001 electrons per bohr³.", "The remaining notes are on the crystal's structure and ground state.", "The crystal's relaxation moved far from the starting structure.", "The magnetic order is undecided, since the lowest states are too close to rank with confidence.", "The crystal comes out as a metal with its U, which suits insulators: a U favours moments, and an order of charges or orbitals that would open a gap can be missed."]}, "run_times": {"this_property": ["Our DFT code, r²SCAN+U+rVV10 single point with Bader charges (11 atoms, 216 k-points, spin-polarised): 2.3 min on 16 vCPUs (Intel Xeon)."]}}